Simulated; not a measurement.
{"formula": "MnCuAu", "space_group": "I4mm", "property": "plasma frequency and Fermi velocity", "method": {"name": "r²SCAN", "program": "The DFT code and BoltzTraP2 26.3.1", "known_error": "In our tests on 28 metals, its plasma frequencies missed the measured ones by 13% in the median and were mostly too high, most of all in the magnets Fe and FeSn, at 1.7 and 2.6 times the measured."}, "notes": ["BoltzTraP2 interpolated the bands from 387 irreducible k-points. The sums over the Fermi surface are at 300 K, without spin–orbit coupling. The plasma frequency is Drude's, unscreened. All electrons are taken to have one mean free path λ, which isn't calculated. Correlations that make electrons heavier are left out.", "These are the figures of the magnetic order that is given, and can change much with that order.", "The remaining notes are on the crystal's structure and ground state.", "r²SCAN can give a metal moments that are too large, or that the real one lacks, and can choose the wrong order.", "r²SCAN's large moments on Mn made several metals' volumes over 5% too large in our tests."], "structure": {"cell": {"a": 3.238, "c": 8.386}, "sites": [["Mn", "2a", 0, 0, 0], ["Cu", "2a", 0, 0, 0.3436], ["Au", "2a", 0, 0, 0.6733]], "relaxed_in": "r²SCAN", "starting_structure": "a calculated one from the Alexandria database"}, "values": {"plasma_frequency_eV": 6.63, "rms_fermi_velocity_1e5_m_per_s": 9.67, "resistivity_times_mean_free_path_1e-16_ohm_m2": 11.5, "lowest_plasma_frequency_eV": 6.28, "highest_plasma_frequency_eV": 6.8, "resistivity_times_mean_free_path_along_best_axis_1e-16_ohm_m2": 10.5, "resistivity_times_mean_free_path_along_worst_axis_1e-16_ohm_m2": 14.0, "spin_polarisation_of_current_percent": 50}, "ground_state": {"method": "r²SCAN", "program": "dft", "energy_above_hull_meV_per_atom": 38, "magnetic_order": "ferromagnetic"}, "notes_on_the_results": {"notes": ["The plasma frequency is 6.80 eV in the ab plane and 6.28 along c, with a root mean square of 6.63.", "The resistivity times λ is 10.5 × 10⁻¹⁶ Ω m² in the ab plane and 14.0 along c, with a harmonic mean of 11.5.", "The mean plasma frequency is 5.75 eV for the majority spin and 3.30 eV for the minority spin, which add in squares. In these sums the two spins have 0.14 and 0.12 states per eV and atom, with root-mean-square velocities of 11.5 and 7.06 × 10⁵ m/s. With one relaxation time, the current's spin polarisation is 50%, in favour of the majority spin."]}, "run_times": {"this_property": ["r²SCAN single point with band energies, 2 runs (3 atoms, 5,400 k-points, spin-polarised): 43 s (bands at 320 k-points) and 44 s (bands at 153 k-points) on 4 vCPUs (AMD EPYC).", "r²SCAN single point with band energies (3 atoms, 5,400 k-points, bands at 387 k-points, spin-polarised): 17 s on 16 vCPUs (AMD EPYC).", "BoltzTraP2, band interpolation and Boltzmann transport, 2 runs (3 atoms, 5 bands): 14 s (153 irreducible k-points) and 14 s (387 irreducible k-points) on 4 vCPUs (AMD EPYC).", "Together these used 12 vCPU-minutes."]}}